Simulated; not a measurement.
{"formula": "Li4HP5O15", "space_group": "P-1", "property": "band gap under pressure", "method": {"name": "r²SCAN, from cells of slightly less and more volume with the shape and atoms relaxed, at 0 K", "program": "dft", "known_error": "In our tests of r²SCAN on nine mostly stiff crystals without moments, the gap's dE/d ln V was on average 1.0 eV from the measured one and its dE/dP 7 meV per GPa, though a soft crystal's error per GPa can be many times that."}, "notes": ["The remaining notes are on the crystal's structure and ground state.", "The gap in r²SCAN is typically 20 to 30% too narrow, by our tests."], "caution": "Some of these results are doubtful; see the notes after them.", "values": {"gap_slope_with_pressure_meV_per_GPa": null, "gap_slope_with_log_volume_eV": null, "least_direct_gap_slope_with_log_volume_eV": null, "hydrostatic_bulk_modulus_GPa": 45.1}, "structure": {"cell": {"a": 6.615, "b": 7.258, "c": 11.413, "alpha": 72.49, "beta": 83.66, "gamma": 85.56}, "sites": [["Li", "2i", 0.0738, 0.1033, 0.3239], ["Li", "2i", 0.1131, 0.139, 0.0549], ["Li", "2i", 0.1869, 0.1879, 0.765], ["Li", "2i", 0.2212, 0.211, 0.5126], ["H", "2i", 0.4613, 0.1967, 0.9193], ["P", "2i", 0.1089, 0.5241, 0.1406], ["P", "2i", 0.2091, 0.6232, 0.5498], ["P", "2i", 0.2974, 0.7412, 0.2742], ["P", "2i", 0.3577, 0.7796, 0.9385], ["P", "2i", 0.4294, 0.8442, 0.671], ["O", "2i", 0.0366, 0.7677, 0.5477], ["O", "2i", 0.0648, 0.332, 0.8847], ["O", "2i", 0.0769, 0.3149, 0.1672], ["O", "2i", 0.1308, 0.8938, 0.2451], ["O", "2i", 0.1781, 0.4121, 0.5971], ["O", "2i", 0.1949, 0.9345, 0.9286], ["O", "2i", 0.229, 0.5485, 0.25], ["O", "2i", 0.2593, 0.9939, 0.6567], ["O", "2i", 0.2823, 0.5782, 0.0248], ["O", "2i", 0.3319, 0.6639, 0.4158], ["O", "2i", 0.36, 0.1023, 0.3807], ["O", "2i", 0.3816, 0.6674, 0.6241], ["O", "2i", 0.4324, 0.7299, 0.8161], ["O", "2i", 0.4433, 0.1874, 0.0135], ["O", "2i", 0.4951, 0.2122, 0.7911]], "relaxed_in": "r²SCAN", "starting_structure": "a calculated one from the Materials Project"}, "ground_state": {"method": "r²SCAN", "program": "dft", "energy_above_hull_meV_per_atom": 0, "band_gap_eV": 6.77, "magnetic_order": "none"}, "notes_on_the_results": {"notes": ["With 2% less and more volume (steps of 0.02 in ln V), and the shape and atoms relaxed, the pressure changes by +1.00 and −0.80 GPa, which is a bulk modulus of 45.1 GPa. Each 1% of volume changes a by 0.56%, b by 0.22% and c by 0.09%, and the angles too.", "The r²SCAN gap changes by +51 meV when squeezed and by −62 meV when stretched. Those make no single slope. The squeezed side alone gives a dE/d ln V of −2.56 eV and the stretched side −3.11, and neither counts as a result.", "The least direct gap changes by +50 meV when squeezed and by −68 meV when stretched. Those make no single slope. The squeezed side alone gives a dE/d ln V of −2.49 eV and the stretched side −3.39, and neither counts as a result."]}, "run_times": {"this_property": ["r²SCAN relaxation in a fixed cell, 11 runs (50 atoms, 84 k-points): from 39 s (2 steps) to 2.9 min (9 steps) on 16 vCPUs (AMD EPYC), summing to 18 min.", "r²SCAN single point with band energies, 3 runs (50 atoms, 24 k-points, bands at 42 k-points): 21 to 22 s each on 16 vCPUs (AMD EPYC), summing to 65 s.", "Together these used 5.0 vCPU-hours."]}}